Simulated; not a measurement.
{"step": "RhCl2* → RhCl* + Cl*", "covered_by": "CO*, 6 in the cell, or 5.6 a nm²", "face": "Rh(211)", "about": "Part of a network of reactions for the thermal atomic layer deposition of Rh on itself. The slab was cut from the crystal at rev-vdW-DF2's lattice (a = 3.811 Å), and is 8.4 Å thick, with its lowest 50% of atoms held. It has (111) terraces three atoms wide, between (100) steps. In rev-vdW-DF2's tests of this slab with Cl, CO and an adatom, a finer k-mesh than the energies' moved an energy of adsorption by up to 0.02 eV (1.3%), a wider cell (where the site was the same) by 0.006 eV (0.4%), and more held layers by 0.03 eV (1.7%), where the percentages are of those energies' mean size. The clean slab has no moment in rev-vdW-DF2, but r²SCAN+rVV10 has a magnetic state that is 2 meV an atom lower, which isn't used.", "method": "Plane-wave PAW DFT in our DFT code. rev-vdW-DF2 made the structures and vibrations, from starts that learned potentials proposed, and r²SCAN+rVV10, optB88-vdW and RPBE are single points on those structures. optB88-vdW is close kin to rev-vdW-DF2, so their agreement shows little. RPBE has no dispersion, so it binds large fragments too weakly, to the slab and to each other. A star marks what is adsorbed. Energies are electronic, with no zero-point energy unless they say so. PET-MAD ran with D3 dispersion. The slab is Rh72, with its lowest 36 atoms held, in a cell of 1.07 nm² by 25 Å, with a dipole correction. Its k-mesh is 2×2 shifted for structures and 3×3 for energies, which are extrapolated from a Gaussian smearing of 0.2 eV. Each energy had a search for lower electronic states. rev-vdW-DF2's also tested for a magnet, and the other methods have spin only where it found one. In a bond or a structure the slab's atoms are marked (s) and the layer's (l), and z is from the slab's highest atom under the layer alone. Atoms count as bonded within 1.22 times the sum of their covalent radii plus 0.1 Å, and hollows of different stacking aren't told apart. Wavenumbers are with the slab held still, so by the reduced mass the stretch of a bond to one of its atoms is too low, by up to about half where that atom is much the lighter. The layer is held still too, so the stretch of a heavy atom's bond to one of its light atoms can be several times too low. The layer's copies are spectators, and whatever the equation names is added to them. Every structure has that same count, which stay whole on the slab but are arranged anew, and its energy is taken against the layer alone, as its own search arranged it, which needn't be the lowest way. What is added can squeeze the spectators into the rest of a small cell, which can cost more than on a wide face at this coverage. Only a metal atom that is added, bare or in a complex, may bond to spectators, and not if one of its ligands is their like. Any other bond to one counts as another species, and so as another step. Whether such a layer would form, or last at a process's temperature, isn't tested here. Each reactant and product is at its lowest found, in a cell of its own with the whole layer.", "the_layer_alone_in_rev-vdW-DF2": {"copies_by_their_bonds": {"C to 2 Rh": 6}}, "search": "The learned potential PET-MAD began 18 scans and 40 guesses with the bonds half made, tried tops in 80 further arrangements of the spectators, and refined the lowest. DFT tried 3 of its lowest paths, and a lower one may exist. Moves between sites, of the spectators too, are taken to be faster than the step.", "known_errors": ["Against 15 barriers of small molecules on Ru, Rh, Ir and NiAl, derived from measurements (three are those of functionals that match molecular beams, one of them RPBE), the mean absolute error was 0.41 eV (46% of the mean size) in rev-vdW-DF2, 0.50 (55%) in r²SCAN+rVV10, 0.35 (39%) in optB88-vdW and 0.16 (18%) in RPBE. On average rev-vdW-DF2 put the 7 from the gas 0.56 eV (77%) too low, the 5 splittings on the surface 0.29 eV (31%) too low and the 3 recombinations 0.28 eV (22%) too high. In rev-vdW-DF2, 29 differences between them of over 0.2 eV (0.87 on average) were 58% off, and 86% had the right sign. So rev-vdW-DF2 missed our pass mark (0.2 eV and 25%, with differences under 50% off and 85% right in sign). RPBE met it. Trends between faces are barely tested. No measured case had a halogen, a precursor or a large ligand, or was on Mo or a silicide.", "In all 26 whole reactions that were checked against tabulated enthalpies (of metal halides, carbonyls and RuO₄), all four methods put the way from the gaseous precursor to the film too far uphill, by a mean 1.6 to 1.9 eV a molecule (47% to 57% of the mean size). Their spread doesn't show this error, and how it's shared among the steps is unknown.", "That check is of clean faces. Among spectators only two values were checked, water's binding among O on Ru and CO's barrier to burning among O on Rh (with 0.44 of a layer, against the measured 0.5), and the mean absolute error was 0.18 eV (20% of the mean size) in rev-vdW-DF2, 0.33 (37%) in r²SCAN+rVV10, 0.18 (21%) in optB88-vdW and 0.27 (30%) in RPBE. These are too few for a pass.", "A lower arrangement may exist. A fragment that is no step's reactant has seldom had such a start.", "Of 161 random states and tops on covered faces, a search twice as long from another seed found one lower by over 0.1 eV for 29 (18%), by 1.12 eV at most, and only a higher one for 25. It found one for 1 of the 2 that had none.", "In 14 random cases with no spin in the narrower cells, VASP's r²SCAN+rVV10 gave the saddles' heights over their two ends within 0.008 eV of this program's on average (1.0% of their mean size), and 0.04 eV at worst."], "outcome": "The top is a saddle that was converged on DFT's forces, with a negative curvature along its mode. DFT relaxations from its two sides gave the structures before and after it. Those could stop at 0.05 eV/Å, so either may be a shelf and no true minimum.", "top_above_the_reactants_eV": {"covered": {"rev-vdW-DF2": 0.38, "r²SCAN+rVV10": 0.35, "optB88-vdW": 0.43, "RPBE": 0.52, "range": "0.17 eV, 40% of their mean size (0.08 eV without RPBE)"}, "clean": {"rev-vdW-DF2": 0.14, "r²SCAN+rVV10": 0.13, "optB88-vdW": 0.15, "RPBE": 0.11}}, "top_above_the_products_eV": {"covered": {"rev-vdW-DF2": 0.35, "r²SCAN+rVV10": 0.39, "optB88-vdW": 0.34, "RPBE": 0.38, "range": "0.05 eV, 14% of their mean size (0.05 eV without RPBE)"}, "clean": {"rev-vdW-DF2": 0.5, "r²SCAN+rVV10": 0.49, "optB88-vdW": 0.5, "RPBE": 0.62}}, "reaction_energy_eV": {"covered": {"rev-vdW-DF2": 0.03, "r²SCAN+rVV10": -0.04, "optB88-vdW": 0.1, "RPBE": 0.14, "range": "0.18 eV, of values near zero (0.14 eV without RPBE)", "signs": "differ"}, "clean": {"rev-vdW-DF2": -0.36, "r²SCAN+rVV10": -0.36, "optB88-vdW": -0.35, "RPBE": -0.51}}, "rise_of_the_top_from_the_clean_face_eV": {"rev-vdW-DF2": 0.72, "r²SCAN+rVV10": 0.77, "optB88-vdW": 0.73, "RPBE": 1.31, "range": "0.59 eV, 67% of their mean size (0.05 eV without RPBE)", "signs": "agree"}, "rates": {"about": "By transition-state theory, at kT/h over the highest in free energy of the top and the two sides, with no tunnelling, diffusion or count of equivalent paths. Where two fragments meet, a constant is per site, and is to be multiplied by both coverages. The adsorbate's atoms vibrate harmonically on a rigid slab, with imaginary modes and those under 50 cm⁻¹ raised to that, which understates the entropy of what is loosely bound. They leave out the layer's own vibrations and the entropy of its arrangements.", "°C": [200, 300, 400], "forward": {"rev-vdW-DF2_zero_point_change_to_the_top_eV": -0.01, "rev-vdW-DF2_prefactor_over_the_top_at_300_°C_per_s": "3.1e+12", "log10_rate_constant_per_s": {"rev-vdW-DF2": [8.5, 9.2, 9.7], "r²SCAN+rVV10": [8.8, 9.5, 9.9], "optB88-vdW": [7.9, 8.7, 9.3], "RPBE": [7.0, 8.0, 8.7], "range": [1.8, 1.5, 1.2], "range_without_RPBE": [0.9, 0.8, 0.6]}}, "backward": {"rev-vdW-DF2_zero_point_change_to_the_top_eV": -0.01, "rev-vdW-DF2_prefactor_over_the_top_at_300_°C_per_s": "4.0e+12", "log10_rate_constant_per_s": {"rev-vdW-DF2": [9.0, 9.6, 10.1], "r²SCAN+rVV10": [8.5, 9.2, 9.7], "optB88-vdW": [9.1, 9.7, 10.2], "RPBE": [8.7, 9.4, 9.9], "range": [0.6, 0.5, 0.5], "range_without_RPBE": [0.6, 0.5, 0.5]}}}, "in_rev-vdW-DF2": {"apart": {"RhCl2*": "Rh to 5 Rh; Cl to 1 Rh (×2)", "RhCl*": "Rh to 5 Rh; Cl to 1 Rh", "Cl*": "Cl to 3 Rh"}, "along_the_path": {"before": {"eV_against_the_top_on_the_structures_mesh": -0.23, "parting_Rh1–Cl3_Å": 2.36, "bonded": "Rh to 5 Rh; Cl to 1 Rh (×2)"}, "top": {"eV_against_the_top_on_the_structures_mesh": 0.0, "parting_Rh1–Cl3_Å": 2.85, "bonded": "Rh to 5 Rh; Cl to 1 Rh; Cl to 2 Rh"}, "after": {"eV_against_the_top_on_the_structures_mesh": -0.17, "parting_Rh1–Cl3_Å": 3.73, "bonded": "Rh to 5 Rh; Cl to 1 Rh; Cl to 2 Rh"}}, "at_the_top": {"bonds_to_the_slab_Å": {"Rh1–Rh(s)": [2.58, 2.62, 2.63, 2.64, 2.68], "Cl2–Rh(s)": [2.43], "Cl3–Rh(s)": [2.27, 2.77]}, "own_bonds_Å": {"Rh1–Cl2": 2.36}, "bader_charge_e": -0.45, "bader_charges_e": {"Rh1": 0.25, "Cl2": -0.35, "Cl3": -0.34}, "work_function_eV": {"the_layer_alone": 6.62, "with_it": 6.58}, "wavenumbers_cm-1": "100i 82 88 115 133 157 186 237 288", "to_the_nearest_spectators_Å": ["Cl3–O(l) 3.11", "Cl3–C(l) 3.38", "Cl2–C(l) 3.48"], "structure_Å": "Rh1 0.00 0.00 0.66; Cl2 -0.69 2.14 1.37; Cl3 0.82 -2.44 1.88; Rh(s) -0.95 0.86 -1.58; Rh(s) 1.13 -0.85 -1.56; Rh(s) 1.47 1.66 -0.84; Rh(s) -2.37 -0.86 -0.07; Rh(s) -0.29 -2.51 -0.11; Rh(s) -0.64 3.37 -0.72; Rh(s) 1.82 -4.27 0.05; O(l) 3.86 -1.91 1.48; C(l) 3.12 -4.90 1.51; C(l) 2.65 3.11 1.49"}}, "run_times": ["a search for a fragment's layers with the learned potential PET-MAD (116 atoms): 4,606 s on 16 vCPUs (AMD EPYC).", "anneals by molecular dynamics, and relaxations with a learned potential, and not DFT (84 atoms): 106 s on one shared H100.", "relaxations with a learned potential, and not DFT (84 atoms): 2 s on one shared H100.", "rev-vdW-DF2 relaxation of a slab in our DFT code, 4 runs (84 atoms): 185 to 359 s each on 16 vCPUs (AMD EPYC).", "rev-vdW-DF2 single point on a slab in our DFT code, with a search for lower electronic states, 3 runs (84 to 87 atoms): 34 to 471 s each on 16 vCPUs (AMD EPYC).", "a search for a fragment's poses with the learned potential PET-MAD (75 atoms): 397 s on 16 vCPUs (Intel Xeon).", "a search for a step's saddles with the learned potential PET-MAD, 2 runs (75 to 87 atoms): 679 to 774 s each on 16 vCPUs (AMD EPYC).", "a search for a fragment's poses among spectators with the learned potential PET-MAD (87 atoms): 413 s on 16 vCPUs (AMD EPYC).", "rev-vdW-DF2 search for a saddle and its ends in our DFT code, with the learned potential PET-MAD choosing the steps (87 atoms): 695 s on 16 vCPUs (AMD EPYC).", "r²SCAN+rVV10 single point on a slab in our DFT code, with a search for lower electronic states, 2 runs (84 to 87 atoms): 184 to 304 s each on 16 vCPUs (AMD EPYC).", "optB88-vdW single point on a slab in our DFT code, with a search for lower electronic states, 2 runs (84 to 87 atoms): 94 to 169 s each on 16 vCPUs (AMD EPYC, Intel Xeon).", "RPBE single point on a slab in our DFT code, with a search for lower electronic states, 2 runs (84 to 87 atoms): 53 to 60 s each on 16 vCPUs (AMD EPYC, Intel Xeon).", "rev-vdW-DF2 force constants of an adsorbate by finite differences in our DFT code (87 atoms): 371 s on 16 vCPUs (AMD EPYC)."]}